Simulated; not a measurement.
{"material": "LaRh₂ on Ge(001)", "family": "metallic compounds on silicon and germanium", "design": {"semiconductor": "Ge", "face": "(001)", "contact": "LaRh2"}, "name": "LaRh₂ on Ge(001)", "semiconductor": "Ge", "semiconductor_face": "(001)", "contact": "LaRh2", "contact_structure": "relaxed from COD 1539384", "contact_space_group": "Fd-3m", "spin": "none, so any magnetic order is left out", "terminating_element": null, "segregated_element": null, "method": "Periodic cells of alternating semiconductor and contact, each with two interfaces and its own orientation of the contact, which takes the strain. The learned potential PET-MAD chose each cell's endings and arrangement. Our DFT code then relaxed all but the semiconductor's middle in r²SCAN (PAW, 480 eV). A barrier joins r²SCAN's Fermi level to the bulk's HSE06 band edges through the electrostatic potential in that middle, with spin–orbit coupling in the valence edge. It and the interface energy are means of the cell's two interfaces. The interface energy is against the bulk semiconductor and the strained contact, whose strain energy is the learned potential's, at the chemical potentials given, which are in the middle of any range that is left free, and against the pure element for any added atoms. That with no reservoir has each cell at the potentials that favour it least, of those that the two crystals allow. A relaxation has settled once its forces are under 0.12 eV/Å and the next step promises under 0.03 eV, or once they are under 0.35 eV/Å and two steps have gained under 0.03 eV.", "check_against_measurements": {"summary": "This method failed its comparison with measurements on such contacts. Against published barriers of 12 compound contacts on Si and Ge, half of them sputtered nitrides and most with one reading, it was 0.30 eV off (root mean square). The difference between two contacts was 0.36 eV off, which is worse than the 0.26 eV of predicting none, and had the right sign in only 7 of 18 pairs that differ by 0.2 eV or more. Three of the nitrides, including the worst miss, had an amorphous layer at the interface, which the calculation lacks, but it fails without them too. SiGe and interface energies are unchecked. So these values are this method's, and aren't known to be a real contact's.", "properties": {}}, "known_limit": "In the comparison with measurements, six of the seven contacts on Ge whose electron barriers were calculated under 0.35 eV measure 0.49 to 0.60 eV. So a low calculated electron barrier on Ge, or a high one for holes, is probably not a real contact's.", "notes": ["every interface is clean and at 0 K; the search lets the outer 3 to 4 Å of each crystal mix, which for a reactive metal can take up most or all of the contact, as that may be only 11 Å thick", "the search is short and can miss the lowest arrangement, and the barriers have no image lowering or band bending", "the k-mesh is shifted to leave out the zone's centre, so states at a band's very edge aren't sampled; a negative barrier means that the Fermi level lies in the band, and its size is rough", "VASP supplied the band edges' small steps from the k-mesh to the true extrema, and the spin–orbit shift"], "caution": "Some of these results are doubtful; see the notes after them.", "electron_barrier_eV": 0.48, "hole_barrier_eV": 0.18, "hse06_band_gap_eV": 0.65, "interface_energy_J_per_m2": -0.11, "interface_energy_with_no_reservoir_J_per_m2": 0.36, "values_are": "means over the cells", "cells_without_a_result": 0, "barrier_standard_error_eV": 0.08, "barrier_standard_error_is": "from these cells' scatter", "chemical_potentials_against_the_elements_eV": {"Ge": 0.0, "La": -1.1, "Rh": -0.55}, "cells": [{"contact_face": "(100)", "contact_strains_percent": [4.9, 4.9], "area_angstrom2": 64.4, "formula": "Ge67La18Rh31", "electron_barrier_eV": 0.41, "hole_barrier_eV": 0.24, "interface_energy_J_per_m2": -0.32, "k_mesh": [4, 4, 1], "largest_force_eV_per_angstrom": 0.055, "relaxation_settled": true, "thickest_mixed_layer_angstrom": 3.0, "contact_atoms": 49, "contact_atoms_over_3.6_angstrom_from_the_semiconductors": 25, "structure_from_the_learned_potential": {"lattice_angstrom": [[8.027, 0.0, 0.0], [0.0, 8.027, 0.0], [-2.372, -1.817, 38.387]], "species": ["La", "La", "Rh", "Ge", "Rh", "Rh", "La", "La", "Ge", "Ge", "Rh", "Rh", "Ge", "La", "Ge", "Ge", "Ge", "Ge", "Ge", "Ge", "Ge", "Ge", "Ge", "Ge", "Ge", "Ge", "Ge", "Ge", "Ge", "Ge", "Ge", "Ge", "Ge", "Ge", "Ge", "Ge", "Ge", "Ge", "Ge", "Ge", "Ge", "Ge", "Ge", "Ge", "Ge", "Ge", "Ge", "Ge", "Ge", "Ge", "Ge", "Ge", "Ge", "Ge", "Ge", "Ge", "Ge", "Ge", "Ge", "Ge", "Ge", "Ge", "Ge", "Ge", "Ge", "Ge", "Ge", "Ge", "Ge", "Ge", "La", "Ge", "Ge", "Ge", "Rh", "Ge", "Ge", "Rh", "Ge", "Ge", "La", "La", "Rh", "Rh", "Rh", "Rh", "La", "La", "Rh", "Rh", "Rh", "Rh", "La", "La", "Rh", "Rh", "Rh", "Rh", "La", "La", "Rh", "Rh", "Rh", "Rh", "La", "La", "Rh", "Rh", "Rh", "Rh", "La", "La", "Rh", "Rh", "Rh", "Rh"], "cartesian_positions_angstrom": [[7.86, 6.76, -15.042], [4.281, 2.692, -14.861], [5.287, 5.688, -13.852], [7.115, 3.791, -13.713], [0.88, 1.882, -13.505], [3.326, 7.704, -13.387], [2.17, 4.775, -13.33], [5.975, 0.453, -12.576], [1.081, 7.748, -12.434], [3.017, 1.9, -12.167], [5.127, 3.516, -12.117], [7.765, 5.725, -11.857], [4.205, 5.955, -11.542], [0.094, 3.067, -10.732], [1.843, 5.912, -10.286], [6.168, 6.094, -10.031], [5.245, 2.263, -9.912], [2.812, 1.917, -9.687], [6.017, 0.135, -8.662], [2.036, 7.863, -8.638], [2.089, 4.063, -8.512], [5.945, 4.164, -8.449], [8.037, 0.042, -7.208], [4.033, 7.956, -7.16], [8.036, 3.979, -7.122], [4.004, 4.091, -6.985], [4.02, 6.071, -5.615], [4.004, 1.968, -5.71], [-0.002, 6.043, -5.735], [0.01, 1.986, -5.686], [6.02, 2.007, -4.257], [6.02, 6.02, -4.257], [2.007, 2.007, -4.257], [2.007, 6.02, -4.257], [6.02, 4.013, -2.838], [6.02, 8.027, -2.838], [2.007, 4.013, -2.838], [2.007, 8.027, -2.838], [0.0, 0.0, -1.419], [0.0, 4.013, -1.419], [4.013, 0.0, -1.419], [4.013, 4.013, -1.419], [0.0, 2.007, 0.0], [0.0, 6.02, 0.0], [4.013, 2.007, 0.0], [4.013, 6.02, 0.0], [2.007, 6.02, 1.419], [2.007, 2.007, 1.419], [6.02, 6.02, 1.419], [6.02, 2.007, 1.419], [2.007, 8.027, 2.838], [2.007, 4.013, 2.838], [6.02, 8.027, 2.838], [6.02, 4.013, 2.838], [4.013, 4.013, 4.257], [4.013, 0.0, 4.257], [8.027, 4.013, 4.257], [8.027, 0.0, 4.257], [4.031, 6.017, 5.628], [4.031, 2.016, 5.712], [8.01, 5.984, 5.76], [8.061, 2.029, 5.656], [2.1, 5.948, 7.097], [6.086, 2.076, 7.097], [2.0, 2.11, 7.132], [5.919, 5.917, 7.168], [5.988, 0.012, 8.434], [2.121, 7.971, 8.458], [5.632, 3.933, 8.75], [2.301, 4.151, 8.807], [0.305, 2.12, 9.759], [7.975, 7.259, 9.78], [4.068, 0.642, 9.849], [7.748, 4.891, 9.905], [3.878, 3.096, 10.388], [3.711, 6.864, 11.59], [5.216, 4.442, 11.903], [6.954, 6.22, 11.901], [2.496, 1.931, 12.069], [0.61, 0.079, 12.195], [1.481, 4.923, 12.59], [5.675, 1.124, 12.75], [2.711, 7.994, 13.57], [0.555, 2.129, 13.613], [4.699, 6.114, 13.688], [6.639, 4.063, 13.82], [3.693, 3.19, 14.738], [7.593, 6.974, 14.835], [4.629, 0.083, 15.517], [0.677, 4.017, 15.539], [2.699, 6.053, 15.505], [6.662, 2.064, 15.544], [5.652, 5.029, 16.614], [1.666, 1.06, 16.359], [6.657, 0.055, 17.364], [2.662, 4.05, 17.347], [0.683, 6.059, 17.351], [4.656, 2.044, 17.352], [7.716, 3.013, 18.274], [3.637, 7.115, 18.25], [0.638, 0.036, 19.165], [4.667, 4.059, 19.17], [6.707, 6.083, 19.194], [2.618, 2.013, 19.116], [1.603, 5.13, 20.028], [5.724, 1.011, 20.057], [2.667, -0.028, 20.937], [6.739, 4.034, 20.945], [4.657, 6.123, 20.931], [0.627, 2.01, 20.992], [3.578, 2.998, 21.615], [7.655, 7.05, 21.988], [4.64, 0.047, 22.863], [0.777, 4.11, 22.721], [2.676, 6.007, 22.813], [6.603, 1.974, 22.752]]}, "structure_relaxed_in_r2scan": {"lattice_angstrom": [[8.027, 0.0, 0.0], [0.0, 8.027, 0.0], [-2.362, -1.809, 38.37]], "species": ["La", "La", "Rh", "Ge", "Rh", "Rh", "La", "La", "Ge", "Ge", "Rh", "Rh", "Ge", "La", "Ge", "Ge", "Ge", "Ge", "Ge", "Ge", "Ge", "Ge", "Ge", "Ge", "Ge", "Ge", "Ge", "Ge", "Ge", "Ge", "Ge", "Ge", "Ge", "Ge", "Ge", "Ge", "Ge", "Ge", "Ge", "Ge", "Ge", "Ge", "Ge", "Ge", "Ge", "Ge", "Ge", "Ge", "Ge", "Ge", "Ge", "Ge", "Ge", "Ge", "Ge", "Ge", "Ge", "Ge", "Ge", "Ge", "Ge", "Ge", "Ge", "Ge", "Ge", "Ge", "Ge", "Ge", "Ge", "Ge", "La", "Ge", "Ge", "Ge", "Rh", "Ge", "Ge", "Rh", "Ge", "Ge", "La", "La", "Rh", "Rh", "Rh", "Rh", "La", "La", "Rh", "Rh", "Rh", "Rh", "La", "La", "Rh", "Rh", "Rh", "Rh", "La", "La", "Rh", "Rh", "Rh", "Rh", "La", "La", "Rh", "Rh", "Rh", "Rh", "La", "La", "Rh", "Rh", "Rh", "Rh"], "cartesian_positions_angstrom": [[7.889, 6.772, -15.1], [4.233, 2.672, -14.882], [5.318, 5.694, -13.836], [7.112, 3.783, -13.744], [0.82, 1.88, -13.543], [3.365, 7.645, -13.377], [2.171, 4.761, -13.362], [6.016, 0.462, -12.626], [1.116, 7.775, -12.454], [2.969, 1.849, -12.187], [5.185, 3.504, -12.077], [7.72, 5.74, -11.93], [4.193, 5.916, -11.545], [0.052, 3.109, -10.736], [1.8, 5.883, -10.317], [6.153, 6.098, -10.067], [5.23, 2.228, -9.894], [2.788, 1.917, -9.704], [6.017, 0.096, -8.649], [2.039, 7.826, -8.652], [2.062, 4.064, -8.515], [5.941, 4.174, -8.465], [8.043, 0.038, -7.203], [4.028, 7.955, -7.16], [8.018, 3.989, -7.107], [3.995, 4.071, -7.001], [4.02, 6.06, -5.622], [4.002, 1.963, -5.71], [-0.001, 6.051, -5.729], [0.008, 1.988, -5.684], [6.02, 2.007, -4.257], [6.02, 6.02, -4.257], [2.007, 2.007, -4.257], [2.007, 6.02, -4.257], [6.02, 4.013, -2.838], [6.02, 8.027, -2.838], [2.007, 4.013, -2.838], [2.007, 8.027, -2.838], [0.0, 0.0, -1.419], [0.0, 4.013, -1.419], [4.013, 0.0, -1.419], [4.013, 4.013, -1.419], [0.0, 2.007, 0.0], [0.0, 6.02, 0.0], [4.013, 2.007, 0.0], [4.013, 6.02, 0.0], [2.007, 6.02, 1.419], [2.007, 2.007, 1.419], [6.02, 6.02, 1.419], [6.02, 2.007, 1.419], [2.007, 8.027, 2.838], [2.007, 4.013, 2.838], [6.02, 8.027, 2.838], [6.02, 4.013, 2.838], [4.013, 4.013, 4.257], [4.013, 0.0, 4.257], [8.027, 4.013, 4.257], [8.027, 0.0, 4.257], [4.028, 6.018, 5.633], [4.032, 2.017, 5.723], [8.015, 5.982, 5.763], [8.067, 2.026, 5.657], [2.099, 5.932, 7.11], [6.089, 2.091, 7.107], [2.005, 2.128, 7.147], [5.926, 5.898, 7.162], [6.003, -0.002, 8.422], [2.178, 7.986, 8.458], [5.64, 3.958, 8.777], [2.321, 4.136, 8.823], [0.217, 2.163, 9.786], [8.043, 7.292, 9.765], [4.128, 0.643, 9.897], [7.803, 4.931, 9.944], [3.903, 3.095, 10.413], [3.664, 6.845, 11.561], [5.196, 4.477, 11.911], [6.931, 6.23, 11.917], [2.501, 1.959, 12.1], [0.559, 0.095, 12.197], [1.492, 4.956, 12.659], [5.605, 1.112, 12.814], [2.686, 7.992, 13.537], [0.516, 2.16, 13.563], [4.671, 6.151, 13.688], [6.639, 4.044, 13.775], [3.701, 3.231, 14.745], [7.537, 6.976, 14.866], [4.586, 0.086, 15.527], [0.68, 4.018, 15.525], [2.667, 6.068, 15.484], [6.68, 2.065, 15.538], [5.672, 5.01, 16.603], [1.646, 1.07, 16.331], [6.617, 0.064, 17.354], [2.648, 4.091, 17.342], [0.665, 6.061, 17.337], [4.636, 2.087, 17.284], [7.721, 3.007, 18.253], [3.624, 7.111, 18.201], [0.631, 0.05, 19.138], [4.667, 4.061, 19.155], [6.694, 6.079, 19.171], [2.622, 2.028, 19.083], [1.603, 5.136, 20.009], [5.693, 1.012, 20.007], [2.648, 0.002, 20.906], [6.747, 4.009, 20.902], [4.641, 6.137, 20.892], [0.646, 2.024, 20.967], [3.574, 2.998, 21.626], [7.66, 7.064, 21.921], [4.582, 0.056, 22.835], [0.765, 4.113, 22.734], [2.706, 6.034, 22.795], [6.618, 1.947, 22.701]]}}, {"contact_face": "(111)", "contact_strains_percent": [4.9, 0.9], "area_angstrom2": 80.5, "formula": "Ge79La23Rh40", "electron_barrier_eV": 0.64, "hole_barrier_eV": 0.01, "interface_energy_J_per_m2": 0.04, "rough_electron_barriers_at_the_semiconductors_upper_and_lower_faces_from_the_field_in_its_middle_eV": [0.72, 0.56], "depth_of_the_deepest_atom_whose_bonding_differs_from_the_bulks_angstrom": 4.2, "k_mesh": [6, 2, 1], "largest_force_eV_per_angstrom": 0.054, "relaxation_settled": true, "thickest_mixed_layer_angstrom": 3.2, "contact_atoms": 63, "contact_atoms_over_3.6_angstrom_from_the_semiconductors": 36, "structure_from_the_learned_potential": {"lattice_angstrom": [[4.013, 4.013, 0.0], [-12.04, 8.027, 0.0], [-8.56, 2.113, 37.79]], "species": ["Rh", "Rh", "Rh", "Rh", "Rh", "Rh", "Rh", "Rh", "Rh", "La", "La", "La", "Rh", "Rh", "Rh", "La", "La", "La", "Ge", "Ge", "Ge", "Ge", "Ge", "Rh", "Ge", "Ge", "Ge", "Ge", "Ge", "Ge", "Ge", "Ge", "Ge", "Ge", "Ge", "Ge", "Ge", "Ge", "Ge", "Ge", "Ge", "Ge", "Ge", "Ge", "Ge", "Ge", "Ge", "Ge", "Ge", "Ge", "Ge", "Ge", "Ge", "Ge", "Ge", "Ge", "Ge", "Ge", "Ge", "Ge", "Ge", "Ge", "Ge", "Ge", "Ge", "Ge", "Ge", "Ge", "Ge", "Ge", "Ge", "Ge", "Ge", "Ge", "Ge", "Ge", "Ge", "Ge", "Ge", "Ge", "Ge", "Ge", "Ge", "Ge", "Ge", "Ge", "Ge", "Ge", "Ge", "La", "La", "Ge", "Ge", "Ge", "Ge", "Ge", "Ge", "Rh", "Rh", "Rh", "La", "Ge", "Ge", "La", "Ge", "La", "Rh", "Rh", "Rh", "Rh", "Rh", "Rh", "Rh", "Rh", "Rh", "La", "La", "La", "Rh", "Rh", "Rh", "La", "La", "La", "Rh", "Rh", "Rh", "Rh", "Rh", "Rh", "Rh", "Rh", "Rh", "La", "La", "La", "Rh", "Rh", "Rh", "La", "La", "La"], "cartesian_positions_angstrom": [[-3.961, 4.64, -14.712], [-5.004, 10.15, -14.632], [0.75, 6.012, -14.641], [-1.91, 6.7, -14.648], [1.507, 3.311, -14.643], [-7.119, 8.154, -14.574], [-0.488, 1.348, -14.599], [-9.779, 8.74, -14.566], [-4.46, 7.474, -14.512], [-6.033, 5.559, -13.143], [-7.709, 10.945, -12.973], [-1.87, 4.273, -12.873], [-5.599, 8.918, -12.394], [-0.587, 6.845, -12.32], [1.03, 1.802, -12.415], [1.573, 4.734, -12.269], [-8.449, 7.774, -11.811], [-3.798, 7.604, -10.958], [-3.977, 4.551, -10.721], [-0.36, 2.409, -10.607], [-6.32, 9.793, -10.176], [2.186, 2.109, -10.127], [-1.171, 6.034, -9.977], [-2.698, 2.443, -9.985], [-6.138, 5.912, -9.896], [1.929, 4.297, -8.746], [-10.047, 7.973, -8.745], [-1.867, 4.098, -8.46], [-6.075, 7.982, -8.496], [-1.946, 7.947, -8.405], [-3.925, 4.061, -7.036], [-0.036, 0.035, -7.278], [-8.121, 7.989, -7.136], [0.129, 3.987, -7.066], [-4.037, 8.001, -7.076], [0.019, 1.96, -5.704], [-8.035, 6.018, -5.678], [-8.043, 10.065, -5.758], [0.019, 6.015, -5.675], [-4.022, 6.038, -5.625], [-6.02, 10.033, -4.257], [-2.007, 6.02, -4.257], [-6.02, 6.02, -4.257], [2.007, 2.007, -4.257], [-2.007, 2.007, -4.257], [-10.033, 8.027, -2.838], [-2.007, 8.027, -2.838], [-6.02, 8.027, -2.838], [2.007, 4.013, -2.838], [-2.007, 4.013, -2.838], [-4.013, 8.027, -1.419], [0.0, 4.013, -1.419], [-4.013, 4.013, -1.419], [-8.027, 8.027, -1.419], [4.013, 4.013, -1.419], [-8.027, 6.02, 0.0], [0.0, 6.02, 0.0], [-4.013, 6.02, 0.0], [-8.027, 10.033, 0.0], [0.0, 2.007, 0.0], [-2.007, 6.02, 1.419], [2.007, 2.007, 1.419], [-2.007, 2.007, 1.419], [-6.02, 6.02, 1.419], [-6.02, 10.033, 1.419], [-2.007, 8.027, 2.838], [2.007, 4.013, 2.838], [-2.007, 4.013, 2.838], [-6.02, 8.027, 2.838], [-10.033, 8.027, 2.838], [0.0, 4.013, 4.257], [-8.027, 8.027, 4.257], [4.013, 4.013, 4.257], [-4.013, 4.013, 4.257], [-4.013, 8.027, 4.257], [0.053, 6.01, 5.718], [-8.079, 10.046, 5.728], [-0.079, 2.016, 5.657], [-3.919, 6.014, 5.727], [-8.021, 6.015, 5.629], [-1.901, 5.733, 7.198], [-6.039, 5.882, 7.057], [1.868, 2.138, 7.114], [-5.986, 10.014, 7.073], [-1.967, 2.215, 7.181], [-2.168, 7.843, 8.471], [-6.013, 7.841, 8.559], [-9.992, 8.174, 8.505], [2.007, 4.166, 8.582], [-8.394, 5.913, 9.783], [-2.873, 3.956, 9.583], [-7.987, 11.414, 9.774], [-4.068, 6.861, 10.248], [-3.547, 0.98, 10.371], [-7.827, 8.907, 10.024], [-5.728, 4.678, 10.762], [-0.173, 3.002, 11.733], [-2.413, 2.423, 12.223], [-3.594, 8.202, 12.282], [-7.794, 10.645, 12.106], [-10.152, 8.901, 12.101], [2.39, 4.121, 12.609], [-4.021, 4.532, 12.687], [-6.387, 7.1, 12.792], [-9.372, 5.992, 12.829], [-1.28, 5.78, 12.792], [-5.778, 4.256, 14.438], [-0.43, 3.011, 14.227], [-8.945, 7.662, 14.592], [-3.049, 3.564, 14.7], [-8.352, 4.893, 14.786], [-9.639, 10.41, 14.465], [-2.586, 0.995, 14.608], [-7.056, 9.578, 14.573], [-3.791, 6.31, 14.397], [-11.776, 8.337, 15.619], [-6.445, 6.944, 16.219], [-1.175, 5.578, 16.182], [-9.641, 6.126, 16.751], [-4.271, 4.758, 16.694], [0.996, 3.339, 16.601], [-8.776, 9.333, 17.209], [-3.369, 7.882, 17.302], [-2.015, 2.418, 17.215], [-8.115, 6.555, 18.905], [-2.748, 5.217, 18.872], [2.578, 3.852, 18.758], [-6.077, 8.581, 18.895], [-4.737, 3.223, 18.835], [0.543, 1.83, 18.78], [-10.805, 7.248, 18.853], [-5.425, 5.901, 18.877], [-0.094, 4.524, 18.828], [-8.818, 9.186, 20.468], [-3.443, 7.918, 20.59], [-2.128, 2.511, 20.523], [-6.568, 7.019, 21.032], [-1.18, 5.723, 21.01], [-12.016, 8.359, 20.994], [-9.742, 6.132, 21.598], [-4.327, 4.81, 21.482], [0.936, 3.421, 21.42]]}, "structure_relaxed_in_r2scan": {"lattice_angstrom": [[4.013, 4.013, 0.0], [-12.04, 8.027, 0.0], [-8.548, 2.057, 37.712]], "species": ["Rh", "Rh", "Rh", "Rh", "Rh", "Rh", "Rh", "Rh", "Rh", "La", "La", "La", "Rh", "Rh", "Rh", "La", "La", "La", "Ge", "Ge", "Ge", "Ge", "Ge", "Rh", "Ge", "Ge", "Ge", "Ge", "Ge", "Ge", "Ge", "Ge", "Ge", "Ge", "Ge", "Ge", "Ge", "Ge", "Ge", "Ge", "Ge", "Ge", "Ge", "Ge", "Ge", "Ge", "Ge", "Ge", "Ge", "Ge", "Ge", "Ge", "Ge", "Ge", "Ge", "Ge", "Ge", "Ge", "Ge", "Ge", "Ge", "Ge", "Ge", "Ge", "Ge", "Ge", "Ge", "Ge", "Ge", "Ge", "Ge", "Ge", "Ge", "Ge", "Ge", "Ge", "Ge", "Ge", "Ge", "Ge", "Ge", "Ge", "Ge", "Ge", "Ge", "Ge", "Ge", "Ge", "Ge", "La", "La", "Ge", "Ge", "Ge", "Ge", "Ge", "Ge", "Rh", "Rh", "Rh", "La", "Ge", "Ge", "La", "Ge", "La", "Rh", "Rh", "Rh", "Rh", "Rh", "Rh", "Rh", "Rh", "Rh", "La", "La", "La", "Rh", "Rh", "Rh", "La", "La", "La", "Rh", "Rh", "Rh", "Rh", "Rh", "Rh", "Rh", "Rh", "Rh", "La", "La", "La", "Rh", "Rh", "Rh", "La", "La", "La"], "cartesian_positions_angstrom": [[-3.988, 4.733, -14.6], [-5.051, 10.183, -14.615], [0.734, 6.086, -14.625], [-1.941, 6.717, -14.612], [1.412, 3.357, -14.588], [-7.149, 8.225, -14.514], [-0.534, 1.364, -14.534], [-9.835, 8.756, -14.482], [-4.48, 7.504, -14.419], [-6.155, 5.566, -13.144], [-7.764, 10.916, -13.007], [-1.802, 4.262, -12.892], [-5.627, 8.979, -12.353], [-0.611, 6.907, -12.313], [1.01, 1.821, -12.356], [1.578, 4.771, -12.265], [-8.494, 7.806, -11.858], [-3.826, 7.559, -11.051], [-3.873, 4.542, -10.692], [-0.341, 2.35, -10.519], [-6.335, 9.823, -10.121], [2.256, 2.078, -10.084], [-1.191, 6.098, -9.99], [-2.66, 2.398, -9.93], [-6.121, 5.914, -9.888], [1.954, 4.241, -8.711], [-10.046, 7.973, -8.696], [-1.912, 4.177, -8.486], [-6.055, 7.981, -8.477], [-1.948, 7.964, -8.412], [-3.943, 4.052, -7.022], [-0.045, 0.018, -7.23], [-8.106, 7.979, -7.114], [0.088, 3.986, -7.082], [-4.018, 7.982, -7.058], [0.016, 1.968, -5.694], [-8.031, 6.002, -5.674], [-8.041, 10.049, -5.742], [0.02, 6.006, -5.675], [-4.021, 6.024, -5.615], [-6.02, 10.033, -4.257], [-2.007, 6.02, -4.257], [-6.02, 6.02, -4.257], [2.007, 2.007, -4.257], [-2.007, 2.007, -4.257], [-10.033, 8.027, -2.838], [-2.007, 8.027, -2.838], [-6.02, 8.027, -2.838], [2.007, 4.013, -2.838], [-2.007, 4.013, -2.838], [-4.013, 8.027, -1.419], [0.0, 4.013, -1.419], [-4.013, 4.013, -1.419], [-8.027, 8.027, -1.419], [4.013, 4.013, -1.419], [-8.027, 6.02, 0.0], [0.0, 6.02, 0.0], [-4.013, 6.02, 0.0], [-8.027, 10.033, 0.0], [0.0, 2.007, 0.0], [-2.007, 6.02, 1.419], [2.007, 2.007, 1.419], [-2.007, 2.007, 1.419], [-6.02, 6.02, 1.419], [-6.02, 10.033, 1.419], [-2.007, 8.027, 2.838], [2.007, 4.013, 2.838], [-2.007, 4.013, 2.838], [-6.02, 8.027, 2.838], [-10.033, 8.027, 2.838], [0.0, 4.013, 4.257], [-8.027, 8.027, 4.257], [4.013, 4.013, 4.257], [-4.013, 4.013, 4.257], [-4.013, 8.027, 4.257], [0.038, 6.012, 5.695], [-8.101, 10.044, 5.722], [-0.103, 2.015, 5.656], [-3.915, 6.018, 5.722], [-8.029, 6.016, 5.618], [-1.896, 5.697, 7.185], [-6.051, 5.885, 7.048], [1.858, 2.136, 7.1], [-6.003, 10.046, 7.045], [-2.002, 2.24, 7.18], [-2.121, 7.833, 8.492], [-6.02, 7.884, 8.495], [-10.029, 8.157, 8.489], [2.017, 4.161, 8.556], [-8.353, 5.917, 9.767], [-2.761, 4.022, 9.61], [-8.009, 11.37, 9.77], [-4.113, 6.856, 10.191], [-3.476, 1.033, 10.368], [-7.882, 8.891, 9.918], [-5.75, 4.652, 10.753], [-0.141, 2.919, 11.597], [-2.376, 2.464, 12.287], [-3.617, 8.066, 12.319], [-7.883, 10.675, 12.109], [-10.112, 8.831, 12.159], [2.301, 4.113, 12.586], [-3.964, 4.566, 12.673], [-6.363, 6.989, 12.798], [-9.353, 5.926, 12.77], [-1.166, 5.701, 12.819], [-5.739, 4.232, 14.411], [-0.344, 3.018, 14.122], [-8.927, 7.612, 14.58], [-2.999, 3.617, 14.718], [-8.352, 4.88, 14.799], [-9.618, 10.401, 14.522], [-2.487, 1.012, 14.66], [-6.995, 9.561, 14.523], [-3.715, 6.292, 14.449], [-11.738, 8.343, 15.651], [-6.45, 6.935, 16.213], [-1.128, 5.635, 16.186], [-9.689, 6.175, 16.747], [-4.307, 4.795, 16.686], [0.989, 3.341, 16.62], [-8.758, 9.331, 17.248], [-3.381, 7.86, 17.336], [-1.99, 2.477, 17.269], [-8.123, 6.55, 18.875], [-2.75, 5.199, 18.873], [2.586, 3.885, 18.735], [-6.09, 8.584, 18.88], [-4.741, 3.216, 18.828], [0.536, 1.826, 18.814], [-10.809, 7.242, 18.869], [-5.434, 5.9, 18.855], [-0.083, 4.553, 18.823], [-8.833, 9.191, 20.477], [-3.454, 7.908, 20.581], [-2.126, 2.534, 20.544], [-6.58, 7.022, 21.0], [-1.198, 5.743, 21.006], [-12.052, 8.342, 20.983], [-9.766, 6.118, 21.528], [-4.366, 4.814, 21.427], [0.947, 3.424, 21.361]]}}, {"contact_face": "(311)", "contact_strains_percent": [4.9, -5.1], "area_angstrom2": 48.3, "formula": "Ge48La14Rh20", "electron_barrier_eV": 0.38, "hole_barrier_eV": 0.28, "interface_energy_J_per_m2": -0.05, "rough_electron_barriers_at_the_semiconductors_upper_and_lower_faces_from_the_field_in_its_middle_eV": [0.48, 0.27], "k_mesh": [6, 4, 1], "largest_force_eV_per_angstrom": 0.068, "relaxation_settled": true, "thickest_mixed_layer_angstrom": 2.9, "contact_atoms": 34, "contact_atoms_over_3.6_angstrom_from_the_semiconductors": 13, "structure_from_the_learned_potential": {"lattice_angstrom": [[4.013, 4.013, 0.0], [-8.027, 4.013, 0.0], [-6.038, 1.155, 37.267]], "species": ["Rh", "Rh", "Rh", "La", "La", "Rh", "Ge", "La", "Ge", "Rh", "Ge", "La", "La", "Ge", "Ge", "Ge", "Ge", "Ge", "Ge", "Ge", "Ge", "Ge", "Ge", "Ge", "Ge", "Ge", "Ge", "Ge", "Ge", "Ge", "Ge", "Ge", "Ge", "Ge", "Ge", "Ge", "Ge", "Ge", "Ge", "Ge", "Ge", "Ge", "Ge", "Ge", "Ge", "Ge", "Ge", "Ge", "Ge", "Ge", "Ge", "Ge", "Ge", "Ge", "Ge", "Rh", "La", "Ge", "La", "Rh", "Rh", "Ge", "Ge", "La", "Rh", "Rh", "Rh", "La", "Rh", "La", "Rh", "Rh", "Rh", "La", "La", "Rh", "La", "Rh", "Rh", "Rh", "La", "Rh"], "cartesian_positions_angstrom": [[-0.975, 1.944, -14.749], [0.863, 4.261, -14.682], [-3.009, 6.428, -13.734], [-3.049, 3.299, -13.634], [-6.2, 4.982, -14.482], [-0.844, 5.265, -12.608], [0.09, 2.965, -12.755], [-1.03, -0.02, -12.464], [-3.368, 5.546, -11.426], [-6.204, 3.613, -11.083], [-1.544, 3.728, -10.804], [-3.926, 2.232, -10.073], [0.535, 1.854, -9.567], [-6.263, 3.233, -8.613], [2.052, 4.273, -8.685], [-2.039, 4.57, -8.378], [-4.176, 3.985, -7.188], [0.074, 4.101, -7.115], [3.893, 3.932, -7.095], [-4.067, 5.956, -5.675], [0.027, 2.014, -5.732], [0.03, 6.062, -5.661], [-2.007, 2.007, -4.257], [-2.007, 6.02, -4.257], [-6.02, 6.02, -4.257], [-2.007, 4.013, -2.838], [-6.02, 4.013, -2.838], [2.007, 4.013, -2.838], [0.0, 0.0, -1.419], [0.0, 4.013, -1.419], [-4.013, 4.013, -1.419], [0.0, 2.007, 0.0], [0.0, 6.02, 0.0], [-4.013, 6.02, 0.0], [-2.007, 6.02, 1.419], [2.007, 2.007, 1.419], [-2.007, 2.007, 1.419], [-6.02, 4.013, 2.838], [2.007, 4.013, 2.838], [-2.007, 4.013, 2.838], [0.0, 4.013, 4.257], [-4.013, 4.013, 4.257], [-8.027, 4.013, 4.257], [-0.045, 6.015, 5.712], [-3.99, 6.016, 5.653], [0.008, 2.015, 5.695], [2.068, 2.111, 7.075], [-2.057, 6.011, 7.176], [-2.026, 1.994, 7.117], [-6.146, 4.135, 8.453], [2.047, 4.057, 8.656], [-1.969, 3.948, 8.603], [-4.141, 3.553, 9.7], [0.11, 0.72, 10.128], [-0.011, 3.43, 10.063], [-2.829, 4.513, 11.494], [-5.272, 6.132, 11.237], [-1.192, 6.252, 11.471], [-2.004, 1.896, 12.403], [-0.041, 4.051, 12.416], [-6.91, 4.131, 12.417], [-4.454, 3.934, 13.324], [0.906, 2.26, 13.833], [-1.932, 5.376, 14.287], [1.023, 4.696, 14.97], [-5.86, 4.664, 15.169], [-0.954, 2.772, 15.234], [3.485, 3.628, 15.237], [-3.496, 3.357, 15.588], [1.005, 2.472, 17.526], [-4.609, 5.025, 17.529], [-2.007, 1.564, 17.309], [-7.258, 3.393, 17.677], [-2.362, 3.683, 19.166], [-0.968, 5.887, 17.221], [3.016, 4.572, 19.417], [-5.875, 3.696, 20.077], [-1.784, 1.991, 21.442], [-4.29, 6.16, 20.049], [0.282, 5.148, 19.589], [-7.095, 6.886, 21.214], [-2.785, 4.56, 21.722]]}, "structure_relaxed_in_r2scan": {"lattice_angstrom": [[4.013, 4.013, 0.0], [-8.027, 4.013, 0.0], [-6.326, 1.103, 37.168]], "species": ["Rh", "Rh", "Rh", "La", "La", "Rh", "Ge", "La", "Ge", "Rh", "Ge", "La", "La", "Ge", "Ge", "Ge", "Ge", "Ge", "Ge", "Ge", "Ge", "Ge", "Ge", "Ge", "Ge", "Ge", "Ge", "Ge", "Ge", "Ge", "Ge", "Ge", "Ge", "Ge", "Ge", "Ge", "Ge", "Ge", "Ge", "Ge", "Ge", "Ge", "Ge", "Ge", "Ge", "Ge", "Ge", "Ge", "Ge", "Ge", "Ge", "Ge", "Ge", "Ge", "Ge", "Rh", "La", "Ge", "La", "Rh", "Rh", "Ge", "Ge", "La", "Rh", "Rh", "Rh", "La", "Rh", "La", "Rh", "Rh", "Rh", "La", "La", "Rh", "La", "Rh", "Rh", "Rh", "La", "Rh"], "cartesian_positions_angstrom": [[-1.02, 2.034, -14.828], [0.854, 4.35, -14.763], [-3.171, 6.407, -13.51], [-3.048, 3.412, -13.576], [-6.227, 4.958, -14.304], [-0.737, 5.384, -12.61], [0.054, 3.061, -12.816], [-1.188, 0.165, -12.517], [-3.745, 5.58, -11.259], [-6.264, 3.509, -11.012], [-1.663, 3.983, -10.804], [-3.815, 2.273, -9.96], [0.595, 1.783, -9.917], [-6.218, 3.257, -8.521], [2.084, 4.124, -8.734], [-2.024, 4.648, -8.324], [-4.148, 3.984, -7.121], [0.104, 4.077, -7.14], [3.909, 3.955, -7.107], [-4.058, 5.987, -5.666], [0.015, 2.011, -5.724], [0.036, 6.027, -5.651], [-2.007, 2.007, -4.257], [-2.007, 6.02, -4.257], [-6.02, 6.02, -4.257], [-2.007, 4.013, -2.838], [-6.02, 4.013, -2.838], [2.007, 4.013, -2.838], [0.0, 0.0, -1.419], [0.0, 4.013, -1.419], [-4.013, 4.013, -1.419], [0.0, 2.007, 0.0], [0.0, 6.02, 0.0], [-4.013, 6.02, 0.0], [-2.007, 6.02, 1.419], [2.007, 2.007, 1.419], [-2.007, 2.007, 1.419], [-6.02, 4.013, 2.838], [2.007, 4.013, 2.838], [-2.007, 4.013, 2.838], [0.0, 4.013, 4.257], [-4.013, 4.013, 4.257], [-8.027, 4.013, 4.257], [-0.015, 6.023, 5.709], [-3.992, 6.012, 5.641], [-0.019, 2.022, 5.7], [2.059, 2.12, 7.045], [-2.049, 6.018, 7.132], [-2.032, 2.07, 7.165], [-6.13, 4.123, 8.405], [2.042, 4.075, 8.622], [-1.918, 4.047, 8.694], [-4.172, 3.236, 9.556], [0.12, 0.652, 10.071], [0.07, 3.394, 10.092], [-2.768, 4.278, 11.235], [-5.214, 5.934, 11.132], [-1.322, 6.182, 11.399], [-1.874, 1.791, 12.329], [-0.036, 4.082, 12.417], [-6.86, 4.123, 12.372], [-4.328, 3.699, 13.192], [1.014, 2.35, 13.801], [-2.083, 5.41, 14.221], [1.185, 4.773, 14.919], [-5.579, 4.797, 14.923], [-0.908, 2.922, 15.116], [3.621, 3.786, 15.209], [-3.45, 3.351, 15.585], [1.087, 2.454, 17.418], [-4.66, 4.994, 17.394], [-1.824, 1.694, 17.331], [-7.209, 3.239, 17.614], [-2.456, 3.777, 19.138], [-0.777, 5.64, 17.079], [3.069, 4.579, 19.486], [-5.903, 3.58, 19.954], [-2.117, 2.009, 21.42], [-4.44, 6.132, 19.927], [0.3, 5.071, 19.449], [-7.383, 6.783, 21.103], [-3.088, 4.523, 21.74]]}}], "notes_on_the_results": {"notes": ["at electron barriers under 0.28 eV the Fermi level is inside r²SCAN's own conduction band, whose electrons may hold the barrier up", "at hole barriers under 0.02 eV the Fermi level is inside r²SCAN's own valence band, whose holes may hold the barrier up", "in all of its cells the two crystals have mixed, so the interface isn't abrupt: the barrier there is that of the mixed layer found, and not of the contact's own crystal and face, and the interface energy includes the heat of that reaction, as far as this thin cell and short search let it go", "the search could add or remove atoms at the chemical potentials given, as if from a reservoir, and the interface energy includes what that gained; had the two crystals been their only source, with pure elements left over, the same cells would give 0.36 J/m², or less if those elements reacted in turn", "in cell 3 the thin contact has sheared, changed its structure or lost its order, as most atoms in its middle have left its crystal's sites, and the interface energy includes what that gained"]}, "run_times": ["structure search with the learned potential PET-MAD, 3 runs (82 to 142 atoms): 456 to 841 s each on 16 vCPUs (AMD EPYC).", "r²SCAN relaxation in our DFT code, 3 runs (82 to 142 atoms): 149 to 396 s each on 16 vCPUs (AMD EPYC, Intel Xeon).", "r²SCAN single point in our DFT code (116 atoms): 1,045 s on 16 vCPUs (Intel Xeon).", "r²SCAN single point in our DFT code (142 atoms): 118 s on 60 vCPUs (Intel Xeon).", "r²SCAN single point in our DFT code (82 atoms): 140 s on 16 vCPUs (AMD EPYC)."]}